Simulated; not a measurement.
{"formula": "BiCrBO5", "space_group": "C2/c", "property": "magnetocrystalline anisotropy and orbital moments", "method": {"name": "r²SCAN with spin–orbit coupling, by second variation with a local stand-in for r²SCAN's exchange–correlation kernel in the spins' response", "program": "dft", "known_error": "On 20 ferromagnetic metals in our tests, given their measured structures and orders, it had the measured easy direction for 15 and the anisotropy constant within a factor of two for 10, but another order can reverse its sign."}, "notes": ["The finest k-mesh has 1,960 points, with 99 empty bands and a smearing of 0.1 eV.", "An element's sites are numbered as they come in the structure.", "The remaining notes are on the crystal's structure and ground state.", "r²SCAN+U can choose the wrong magnetic order, or give one to a crystal that really has none."], "caution": "The crystal's structure or ground state is in some doubt; see the notes after the results.", "structure": {"cell": {"a": 6.327, "b": 8.42, "c": 6.712, "beta": 112.48}, "sites": [["Bi", "4e", 0, 0.3434, 0.25], ["Cr", "4a", 0, 0, 0], ["B", "4e", 0, 0.6847, 0.25], ["O", "4e", 0, 0.0704, 0.25], ["O", "8f", 0.0969, 0.216, 0.6215], ["O", "8f", 0.1746, 0.4242, 0.908]], "relaxed_in": "r²SCAN+U (U = 1 eV on Cr)", "starting_structure": "a calculated one from the Alexandria database"}, "values": {"anisotropy_constant_MJ_per_m3": null}, "ground_state": {"method": "r²SCAN+U", "program": "dft", "energy_above_hull_meV_per_atom": 101, "magnetic_order": "ferromagnetic"}, "notes_on_the_results": {"notes": ["None of the figures below is given as a value, since it is an oxide or a halide that comes out as a metal, which is often false and then spoils the anisotropy.", "Spin–orbit coupling is added to the collinear state by second variation. In r²SCAN the spin moments within atomic spheres are Cr 1.76, O1 −0.13 μB. This calculation leaves out the U, so its moments and gap differ from the ground state's. The net spin moment gives μ₀M = 0.28 T.", "The easiest direction comes out as [403]. Spins along b cost 0.0257 meV per magnetic atom more, and along [−0.63 0 1], the hardest, 0.0953. The barrier between the first two is K = 0.050 MJ/m³, to within about 0.002 from the k-points and their smearing.", "Orbital moments within atomic spheres, in second variation, with the spins along [403] and then along b, and positive where parallel to the atom's spin: Bi 0.004 and 0.003; Cr −0.029 and −0.025 μB.", "The remaining notes are on the crystal's structure and ground state.", "The crystal comes out as a metal with its U, which suits insulators: a U favours moments, and an order of charges or orbitals that would open a gap can be missed."]}, "run_times": {"this_property": ["r²SCAN single point with force-theorem magnetic anisotropy, 2 runs (16 atoms, 245 k-points, spin-polarised): 43 s and 3.5 min (1,960-point k-mesh for the non-self-consistent bands) on 16 vCPUs (AMD EPYC).", "pymatgen, Ewald sums of magnetic dipoles: 1 s on 4 vCPUs (AMD EPYC).", "Together these used 68 vCPU-minutes."]}}